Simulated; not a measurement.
{"formula": "Ca2Ir3O8", "space_group": "C2/m", "property": "effective masses", "method": {"name": "r²SCAN without spin–orbit coupling or phonons, as the bare bands' conductivity masses, averaged over each edge's carriers at 300 K", "program": "The DFT code and BoltzTraP2 26.3.1", "known_error": "We have no test on magnets or on bands as narrow as its electrons' and holes', whose masses depend strongly on the functional, and whose real carriers often hop as small polarons."}, "notes": ["A carrier's mass is the harmonic mean over directions.", "The distance to the next band is the least at one k-point, among the states within 0.1 eV of the edge.", "The masses are averaged over magnetic domains.", "Spin–orbit coupling on its heavy atoms can change the masses markedly.", "The moments are held in their order, which a real crystal may have lost at 300 K. Another order, even of nearly the same energy, can halve or double a heavy mass.", "The remaining notes are on the crystal's structure and ground state.", "The ground state's two gaps alone don't show whether spin–orbit coupling has inverted the bands.", "The magnetic orders were compared without spin–orbit coupling, which is strong on Ir, and can change which is lowest.", "r²SCAN can choose the wrong magnetic order, or give one to a crystal that really has none."], "caution": "Some of these results are doubtful; see the notes after them.", "structure": {"cell": {"a": 10.878, "b": 6.293, "c": 5.288, "beta": 111.01}, "sites": [["Ca", "4i", 0.2787, 0, 0.8392], ["Ir", "2a", 0, 0, 0], ["Ir", "4h", 0, 0.2556, 0.5], ["O", "4i", 0.0979, 0, 0.4154], ["O", "4i", 0.4003, 0, 0.5577], ["O", "8j", 0.1051, 0.2216, 0.8951]], "relaxed_in": "r²SCAN", "starting_structure": "a calculated one from the Alexandria database"}, "values": {"electron_mass_mₑ": 3.3, "electron_masses_by_direction_mₑ": {"along b": 1.8, "at 4° from c": 3.4, "at 4° from the normal to the bc plane": 17}, "electron_density_of_states_mass_mₑ": 5.4, "effective_density_of_conduction_states_at_300_K_per_cm3": 3.1e+20, "distance_to_the_next_conduction_band_of_its_spin_eV": 0.07, "hole_mass_mₑ": 4.5, "hole_masses_by_direction_mₑ": {"along b": 2.1, "at 3° from c": 8.1, "at 3° from the normal to the bc plane": 17}, "hole_density_of_states_mass_mₑ": 7.8, "effective_density_of_valence_states_at_300_K_per_cm3": 5.5e+20, "distance_to_the_next_valence_band_of_its_spin_eV": 0.04}, "ground_state": {"method": "r²SCAN", "program": "dft", "energy_above_hull_meV_per_atom": 55, "magnetic_order": "antiferromagnetic"}, "notes_on_the_results": {"notes": ["The gap of these bands, 0.32 eV, is well under HSE06's, 1.45, but HSE06 can overstate the gaps of such compounds, so either may be the nearer.", "The real crystal may be a metal, without these band edges.", "The magnetic cell is twice as large as the crystal's primitive cell. That folds the bands, so the next band can be the same one, brought from another wavevector.", "The remaining notes are on the crystal's structure and ground state.", "In its magnetic order, a distortion strains the crystal by up to 0.6% and shifts atoms by up to 0.02 Å, which is averaged out in the structure that is given.", "Without a U, the gap in r²SCAN of a compound with moments on an open d shell can be several times too narrow."]}, "run_times": {"this_property": ["r²SCAN single point with band energies, 6 runs (26 atoms, 256 k-points, spin-polarised): from 62 s (bands at 1 k-point) to 2.2 min (bands at 320 k-points) on 16 vCPUs (AMD EPYC), summing to 9.8 min.", "BoltzTraP2, band interpolation and Boltzmann transport (26 atoms, 18 bands, 600 irreducible k-points): 9 s on 4 vCPUs (AMD EPYC).", "Together these used 2.6 vCPU-hours."]}}